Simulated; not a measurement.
{"formula": "ZrPd3In2", "space_group": "P-3m1", "property": "plasma frequency and Fermi velocity", "method": {"name": "r²SCAN", "program": "The DFT code and BoltzTraP2 26.3.1", "known_error": "In our tests on 28 metals, its plasma frequencies missed the measured ones by 13% in the median and were mostly too high, most of all in the magnets Fe and FeSn, at 1.7 and 2.6 times the measured."}, "notes": ["BoltzTraP2 interpolated the bands from 846 irreducible k-points. The sums over the Fermi surface are at 300 K, without spin–orbit coupling. The plasma frequency is Drude's, unscreened. All electrons are taken to have one mean free path λ, which isn't calculated. Correlations that make electrons heavier are left out."], "structure": {"cell": {"a": 4.658, "c": 11.318}, "sites": [["Zr", "2d", "1/3", "2/3", 0.1658], ["Pd", "2c", 0, 0, 0.252], ["Pd", "2d", "1/3", "2/3", 0.4156], ["Pd", "2d", "1/3", "2/3", 0.9136], ["In", "1a", 0, 0, 0], ["In", "1b", 0, 0, 0.5], ["In", "2d", "1/3", "2/3", 0.6679]], "relaxed_in": "r²SCAN", "starting_structure": "a calculated one from the Alexandria database"}, "values": {"plasma_frequency_eV": 3.86, "rms_fermi_velocity_1e5_m_per_s": 4.45, "resistivity_times_mean_free_path_1e-16_ohm_m2": 16.1, "lowest_plasma_frequency_eV": 3.56, "highest_plasma_frequency_eV": 4.01, "resistivity_times_mean_free_path_along_best_axis_1e-16_ohm_m2": 15.0, "resistivity_times_mean_free_path_along_worst_axis_1e-16_ohm_m2": 18.7}, "ground_state": {"method": "r²SCAN", "program": "dft", "energy_above_hull_meV_per_atom": 22, "magnetic_order": "none"}, "notes_on_the_results": {"notes": ["The plasma frequency is 4.01 eV in the ab plane and 3.56 along c, with a root mean square of 3.86. On their own k-mesh, these sums have 0.51 states per eV and atom at the Fermi level.", "The resistivity times λ is 15.0 × 10⁻¹⁶ Ω m² in the ab plane and 18.7 along c, with a harmonic mean of 16.1."]}, "run_times": {"this_property": ["r²SCAN single point with band energies (12 atoms, 243 k-points, bands at 50 k-points): 21 s on 4 vCPUs (AMD EPYC).", "r²SCAN single point with band energies, 6 runs (12 atoms, 243 k-points): from 11 s (bands at 119 k-points) to 33 s (bands at 846 k-points) on 16 vCPUs (AMD EPYC), summing to 2.1 min.", "BoltzTraP2, band interpolation and Boltzmann transport, 4 runs (12 atoms, 8 bands): from 4 s (50 irreducible k-points) to 7 s (846 irreducible k-points) on 4 vCPUs (Intel Xeon), summing to 20 s.", "Together these used 36 vCPU-minutes."]}}